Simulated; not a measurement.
{"formula": "BaGaBi", "space_group": "P6_3mc", "property": "optical response and colour of a metal", "method": {"name": "r²SCAN+rVV10", "program": "dft", "known_error": "In our tests on 21 metals, its reflectance near 633 nm missed the measured one by 4 percentage points in the median, but by 19 to 28 in copper, TiN and AuAl₂, and in an earlier test by 38 in VN."}, "notes": ["The spectrum is that of independent particles, without local fields or spin–orbit coupling. The free electrons' damping isn't calculated, but taken as 0.1 eV. The transitions between bands are smeared by 0.1 eV, and their lifetimes, which would smooth peaks and dips, are left out.", "A reflectance is a flat surface's at normal incidence, and the colour is that of its mirror reflection in daylight. They and ε are means over polarisations. The film is free-standing and has that mean ε, and the sunlight is AM1.5G. The sphere is far smaller than the wavelength, and a value for a range is a mean over photon energy."], "caution": "Some of these results are doubtful; see the notes after them.", "values": {"unscreened_plasma_energy_of_free_electrons_eV": null, "polarisation_of_plasmon_and_onset": "none, as they are those of the mean ε", "lowest_plasmon_eV": null, "interband_onset_eV": null, "reflectance_percent": {"450 nm": 48, "550 nm": 46, "633 nm": 47, "650 nm": 47}, "permittivity_at_633_nm": {"ε1": 9.7, "ε2": 18}, "interband_ε2": {"0.5 eV": 19, "0.75 eV": 21, "1 eV": 21, "1.25 eV": 18, "1.5 eV": 15, "2 eV": 18, "3 eV": 18, "5 eV": 6.5}, "colour_CIELAB": {"L*": 74, "a*": 2, "b*": -2, "C*": 2}, "sunlight_absorbed_by_an_opaque_piece_percent": 53, "daylight_through_a_10_nm_film_percent": 25, "width_of_hyperbolic_range_eV": 0.0, "absorption_of_a_small_sphere_in_water_um2_per_um3": {"400 to 700 nm": 11, "700 to 1350 nm": 4.5}, "mean_interband_ε2_from_800_to_2500_nm": 19}, "structure": {"cell": {"a": 4.653, "c": 10.768}, "sites": [["Ba", "2a", 0, 0, 0], ["Ga", "2b", "1/3", "2/3", 0.1782], ["Bi", "2b", "1/3", "2/3", 0.7771]], "relaxed_in": "r²SCAN+rVV10", "starting_structure": "a calculated one from the Alexandria database"}, "ground_state": {"method": "r²SCAN+rVV10", "program": "dft", "energy_above_hull_meV_per_atom": 103, "magnetic_order": "none"}, "notes_on_the_results": {"notes": ["In this method it is a semimetal, whose few free carriers depend on how the Fermi level is smeared. Their plasma energy comes out about 1.3 eV (1.4 across c and 1.0 along c), which is too rough to count as a value, and the plasmon gets none either.", "Up to 8 eV, the mean ε₂ of the transitions between bands has local peaks of 21 at 0.9 eV, 19 at 2.9 eV and 2.3 at 7.2 eV. It is already over 1 at 0.3 eV, the lowest energy that is looked at, so no onset is given.", "The absorption of a small sphere of it in water has no strong, clear peak between 0.5 and 5 eV, but rises to 81 μm² per μm³ by 5 eV. The sphere's plasmon needs ε₁ near −3.5 and a small ε₂.", "From 3.50 eV to 4.26 eV, ε₁ is negative for one polarisation and positive for another, and that is the widest of several such stretches. But to count as hyperbolic it has to be larger in size than ε₂ in both, and no such range is 0.05 eV wide. Within that stretch it comes nearest at 3.96 eV, where ε is −6.1 + 11i across c and 1.6 + 9.6i along c."]}, "run_times": {"this_property": ["r²SCAN+rVV10 single point with independent-particle optics (6 atoms, 400 k-points, 104 bands, k·p interpolation between the k-points): 1.9 min on 4 vCPUs (Intel Xeon)."]}}